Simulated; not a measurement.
{"formula": "Ti2Cr3Mn", "space_group": "R-3m", "property": "orbital make-up of the electronic states", "method": {"name": "r²SCAN, with Löwdin's projections of the states", "program": "our DFT code", "known_error": "In our tests on 61 crystals, our DFT code and VASP agreed within 0.05 eV on a centre and 1 point on a share nine times in ten, but another choice of orbitals often changes a share by 10 to 60% of itself, and typically moves a centre by 0.1 eV, or by 0.3 for an early metal's d and 0.7 for a metal's p."}, "notes": ["Our DFT code projects the states on free atoms' orbitals, made orthogonal by Löwdin's method, and our own script averages over energy, so counts and shares are approximate.", "A shell's centre is the mean energy of the middle 80% of its filled states, over all its element's atoms, and its marks are the means around their 10% and 90% points. Its count includes its share of the bonds, so a formally empty shell has one too.", "Energies are from the Fermi level, and states are counted down to −12 eV, or −17 for Ti 3d and Cr 3d. A shell may have gaps between its marks, so its centre is a mean and needn't be a level. Weight in a distant band can pull a mark far out, and the centre too.", "Densities of states are of both spins, and are converged to about 5%, except beside narrow peaks and in dips. Those at the Fermi level are averaged over about 0.1 eV, so beside a steep edge they take in its tail.", "The rest of the states lies in shells that aren't named, such as most elements' outer s, or in no orbital, as between the atoms. Most metals' empty p shells aren't projected on, so their neighbours' counts and shares take in part of that weight.", "The remaining notes are on the crystal's structure and ground state.", "r²SCAN puts the magnetic metals Cr, Fe and Co too low in energy beside many of their compounds, so one that has been made can seem unstable, most of all where that element is among its competing phases.", "r²SCAN can give a metal moments that are too large, or that the real one lacks, and can choose the wrong order."], "structure": {"cell": {"a": 4.79, "c": 11.896}, "sites": [["Ti", "6c", 0, 0, 0.3748], ["Cr", "9d", 0.5, 0, 0.5], ["Mn", "3a", 0, 0, 0]], "relaxed_in": "r²SCAN", "starting_structure": "a calculated one from the Alexandria database"}, "values": {"filled_shells": {"Ti 3d": {"electrons_per_atom": 2.8, "centre_eV": -1.64, "lower_mark_eV": -3.5, "upper_mark_eV": -0.6}, "Cr 3d": {"electrons_per_atom": 5.3, "centre_eV": -1.97, "lower_mark_eV": -3.6, "upper_mark_eV": -0.8}, "Mn 3d": {"electrons_per_atom": 5.8, "centre_eV": -2.28, "lower_mark_eV": -3.7, "upper_mark_eV": -1.0}}, "states_at_the_fermi_level_per_eV_per_atom": 0.43, "mean_states_per_eV_per_atom_in_ranges_from_the_fermi_level": {"−1.5 to 0 eV": 1.29, "−0.3 to 0 eV": 0.47, "0 to 0.3 eV": 0.68, "0 to 1.5 eV": 1.22}, "shares_at_the_fermi_level_percent": {"Cr 3d": 55, "Ti 3d": 21, "Mn 3d": 14, "the rest": 10}, "states_at_the_fermi_level_per_eV_per_atom_of_its_element": {"Ti 3d": 0.27, "Cr 3d": 0.47, "Mn 3d": 0.35}}, "ground_state": {"method": "r²SCAN", "program": "our DFT code", "energy_above_hull_meV_per_atom": 86, "magnetic_order": "antiferromagnetic"}, "notes_on_the_results": {"notes": ["Within 1.5 eV of the Fermi level the density of states, per eV and atom and averaged over about 0.1 eV, is highest (2.36) at −1.15 eV. It stays above half of that from −2.28 to −0.73 eV, which reaches beyond those 1.5 eV. Within 1.5 eV of the Fermi level it is lowest (0.41) at −0.05 eV."]}, "run_times": {"this_property": ["Our DFT code, r²SCAN single point with density of states (12 atoms, 9×9×9 k-mesh, 16×16×16 k-mesh for the density of states, spin-polarised): 55 s on 16 vCPUs (AMD EPYC)."]}}